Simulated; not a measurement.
{"formula": "SnO", "space_group": "Pca2_1", "property": "large polarons", "method": {"name": "r²SCAN+rVV10, by Fröhlich's model and Feynman's solution of it, from the band masses, the Born charges and the vibrations at Γ, with the response to a field in r²SCAN", "program": "dft", "known_error": "In our tests on six simple semiconductors and halides, the electrons' coupling lay within 20% of the value that follows from measurements in five (listed by Devreese, arXiv:cond-mat/0004497) and was half of it in CuCl (whose measured phonon we took from memory), and holes, edges of d or f bands and compounds of Pb, Bi or Po weren't tested."}, "notes": ["Spin–orbit coupling is left out. Where an edge is made of the levels of Sn, other than s levels, it can change that carrier's mass severalfold, and the other values change with the mass.", "Masses are in electron masses, at the polar phonons' energy from each band edge, and α is the Fröhlich coupling. The model leaves out short-range forces, which can trap a carrier whatever its α.", "Here k is in the reciprocal vectors of the cell that is given.", "The remaining notes are on the crystal's structure and ground state.", "The gap in r²SCAN+rVV10 is typically 20 to 30% too narrow, by our tests."], "caution": "The crystal's structure or ground state is in some doubt; see the notes after the results.", "values": {"electron_frohlich_coupling": 0.893, "electron_polaron_binding_meV": 49, "electron_polaron_mass_m_e": 0.6, "hole_frohlich_coupling": 1.17, "hole_polaron_binding_meV": 64, "hole_polaron_mass_m_e": 1.1, "mean_longitudinal_polar_phonon_meV": 55}, "structure": {"cell": {"a": 5.343, "b": 5.617, "c": 5.07}, "sites": [["Sn", "4a", 0.0211, 0.2296, 0], ["O", "4a", 0.1267, 0.1008, 0.3729]], "relaxed_in": "r²SCAN+rVV10", "starting_structure": "a calculated one from the Alexandria database"}, "ground_state": {"method": "r²SCAN+rVV10", "program": "dft", "energy_above_hull_meV_per_atom": 59, "magnetic_order": "none"}, "notes_on_the_results": {"notes": ["ε∞ is 6.18 and ε₀ is 11.6, and 1/ε∞ − 1/ε₀, as a mean over directions, is 0.0751. The longitudinal polar modes that screen most lie between 21 and 74 meV. One mean stands for them only roughly.", "Electrons, at a point near k = (0.41, 0.5, 0.34): the conductivity mass is 0.50, and α uses ⟨√m⟩² = 0.53. Summed over the polar modes, α is 0.89, and with a mean phonon of 55 meV the length √(ħ/2mω) is 11.4 Å. The polaron is bound by 49.4 meV, and its mass is 0.60.", "Holes, at a point near k = (0.16, 0, 0): the conductivity mass is 0.86, and α uses ⟨√m⟩² = 0.89. Summed over the polar modes, α is 1.17, and with a mean phonon of 54 meV the length √(ħ/2mω) is 8.9 Å. The polaron is bound by 64.5 meV, and its mass is 1.1.", "The remaining notes are on the crystal's structure and ground state.", "Another structure of this formula, a measured one (COD 1100021) in space group P4/nmm, lies 20 meV per atom below the crystal."]}, "run_times": {"this_property": ["r²SCAN+rVV10 finite-difference Γ-point phonons with their ground state (8 atoms, 96 k-points): 63 s on 16 vCPUs (Intel Xeon).", "r²SCAN DFPT permittivity and Born charges with their ground state (8 atoms, 96 k-points, further k-points of its own for the field's response): 16 s on 16 vCPUs (Intel Xeon).", "r²SCAN+rVV10 single point with band energies (8 atoms, 54 k-points, bands at 196 k-points): 9 s on 16 vCPUs (Intel Xeon).", "r²SCAN+rVV10 single point with band energies, 3 runs (8 atoms, 54 k-points): from 9 s (bands at 7 k-points) to 20 s (bands at 98 k-points) on 4 vCPUs (Intel Xeon), summing to 40 s.", "Together these used 26 vCPU-minutes."]}}